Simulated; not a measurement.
{"formula": "Na4ThSe4", "space_group": "C2/m", "property": "effective masses", "method": {"name": "r²SCAN+rVV10 without spin–orbit coupling or phonons, as the bare bands' conductivity masses, averaged over each edge's carriers at 300 K", "program": "The DFT code and BoltzTraP2 26.3.1", "known_error": "We have no test on the bands of thorium, whose masses depend strongly on the functional."}, "notes": ["A carrier's mass is the harmonic mean over directions.", "The distance to the next band is the least at one k-point, among the states within 0.1 eV of the edge.", "Values are capped at 50 mₑ. A heavier mass is only rough, and the interpolation's noise can make it far too light.", "In reality an actinide's 5f bands are much changed by spin–orbit coupling and by correlation, which are left out, so the figures for any edge that is made of them are only a rough guide.", "Coordinates of k are in the reciprocal axes of the conventional cell.", "The remaining notes are on the crystal's structure and ground state.", "The gap in r²SCAN+rVV10 is typically 20 to 30% too narrow, by our tests."], "values": {"electron_mass_mₑ": 1.3, "electron_masses_by_direction_mₑ": {"along b": 0.57, "along a": 1.6, "normal to the ab plane": "over 50"}, "electron_density_of_states_mass_mₑ": 2.6, "effective_density_of_conduction_states_at_300_K_per_cm3": 1.1e+20, "conduction_bottom_at": "zone-boundary point k = (1, 0, −0.5)", "distance_to_the_next_conduction_band_eV": 0.41, "hole_mass_mₑ": 1.5, "hole_masses_by_direction_mₑ": {"along b": 0.63, "at 13° from the normal to the ab plane": 3.0, "at 13° from a": 8.8}, "hole_density_of_states_mass_mₑ": 3.3, "effective_density_of_valence_states_at_300_K_per_cm3": 1.5e+20, "valence_top_at": "zone-boundary point k = (1, 0, −0.5)", "distance_to_the_next_valence_band_eV": 0.0}, "structure": {"cell": {"a": 14.109, "b": 4.314, "c": 10.35, "beta": 122.34}, "sites": [["Na", "4i", 0.2032, 0, 0.8191], ["Na", "4i", 0.3616, 0, 0.6103], ["Th", "2a", 0, 0, 0], ["Se", "4i", 0.2143, 0, 0.2854], ["Se", "4i", 0.4203, 0, 0.1142]], "relaxed_in": "r²SCAN+rVV10", "starting_structure": "a calculated one from the Alexandria database"}, "ground_state": {"method": "r²SCAN+rVV10", "program": "dft", "energy_above_hull_meV_per_atom": 54, "magnetic_order": "none"}, "notes_on_the_results": {"notes": ["Electrons, whose edge lies at the zone-boundary point k = (1, 0, −0.5): 0.57 mₑ along b, 1.61 along a and 810 normal to the ab plane, with a harmonic mean of 1.26. Their density-of-states mass, with all bands and valleys, is 2.62 mₑ. At the edge's own wavevector, the next band lies 0.64 eV higher. Among the states within 0.1 eV of the edge, that vertical distance falls to about 0.41 eV."]}, "run_times": {"this_property": ["r²SCAN+rVV10 single point with band energies, 5 runs (9 atoms, 48 k-points): from 7 s (bands at 58 k-points) to 19 s (bands at 267 k-points) on 16 vCPUs, summing to 65 s.", "BoltzTraP2, band interpolation and Boltzmann transport (9 atoms, 7 bands, 555 irreducible k-points): 6 s on 4 vCPUs (AMD EPYC).", "Together these used 18 vCPU-minutes."]}}